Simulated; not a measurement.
{"formula": "PtScTaO6", "space_group": "P4_2nm", "property": "dielectric response", "method": {"name": "r²SCAN perturbation theory, at 0 K", "program": "dft", "known_error": "In our tests against measurements, in r²SCAN, electronic permittivities over 5, in transition metals' compounds, were typically 16% too high (12 crystals), and static ones under 20 in those compounds were 13% off (10, mostly measured at room temperature)."}, "notes": ["In our tests on crystals that have gaps under 1.5 eV and no Pb or Bi, the electronic permittivity was up to 40% off.", "The indices and the reflectance, at normal incidence, hold well below the gap and above the vibrations, and the polarisability is by Clausius and Mossotti's relation. A single permittivity is a mean over directions, and the single index and the reflectance follow from the mean electronic permittivity. The principal indices are listed lowest first, and the birefringence is their spread.", "Tensors have x along a and y in the plane of a and b, and a Born tensor is that of the atom at its site's listed position, with a row for each direction of the field. An element's sites are numbered in the structure's order.", "The listed frequencies are harmonic, at Γ and transverse, with each degenerate set given once. Stability away from Γ wasn't calculated.", "The static permittivity is for a cell that keeps its shape, so it leaves out any part from a piezoelectric strain.", "The values leave out spin–orbit coupling.", "The remaining notes are on the crystal's structure and ground state.", "In our tests on compounds of Rh, Ir, Pd, Pt or Au with oxygen or a halogen, the gap in r²SCAN was typically 30 to 50% narrower than HSE06's, which may itself be too wide."], "caution": "Some of these results are doubtful; see the notes after them.", "values": {"static_permittivity": 18.7, "electronic_permittivity": 6.1, "ionic_permittivity": 12.6, "refractive_index": 2.47, "principal_refractive_indices": [2.41, 2.41, 2.582], "birefringence": 0.172, "reflectance_below_the_gap": 0.179, "electronic_polarisability_Å3_per_formula_unit": 15.6, "static_permittivity_tensor": [[18.0, 0, 0], [0, 18.0, 0], [0, 0, 20.3]], "electronic_permittivity_tensor": [[5.81, 0, 0], [0, 5.81, 0], [0, 0, 6.67]], "born_charges_e": [{"site": "Pt", "mean": 3.42, "tensor": [[3.06, -0.66, 0], [-0.66, 3.06, 0], [0, 0, 4.13]]}, {"site": "Sc", "mean": 4.5, "tensor": [[4.26, -0.77, 0], [-0.77, 4.26, 0], [0, 0, 5.0]]}, {"site": "Ta", "mean": 7.2, "tensor": [[6.93, -0.97, 0], [-0.97, 6.93, 0], [0, 0, 7.74]]}, {"site": "O1", "mean": -2.5, "tensor": [[-2.08, -1.11, 0.02], [-1.11, -2.08, 0.02], [-0.21, -0.21, -3.34]]}, {"site": "O2", "mean": -2.53, "tensor": [[-2.56, -1.54, -0.04], [-1.54, -2.56, -0.04], [-0.37, -0.37, -2.47]]}, {"site": "O3", "mean": -2.53, "tensor": [[-2.48, -1.48, 0.84], [-1.48, -2.48, 0.84], [0.25, 0.25, -2.62]]}], "infrared_active_frequencies_cm-1": [80, 136, 186, 219, 227, 261, 281, 315, 322, 324, 384, 412, 459, 498, 531, 551, 560, 604, 629, 657, 718, 812], "permittivity_that_each_adds": [0.11, 0.21, 2.54, 0.38, 1.45, 0.03, 0.34, 0.46, 1.28, 0.25, 0.03, 2.48, 0.46, 0.12, 0.12, 0.23, 1.38, 0.75, 0.02, 0.01, 0.01, 0.01], "other_optical_frequencies_cm-1": [126, 148, 187, 200, 277, 312, 313, 376, 386, 450, 558, 659, 667, 733, 823], "highest_polar_longitudinal_frequency_cm-1": 815}, "structure": {"cell": {"a": 4.707, "c": 9.396}, "sites": [["Pt", "2a", 0, 0, 0], ["Sc", "2a", 0, 0, 0.3295], ["Ta", "2a", 0, 0, 0.6619], ["O", "4c", 0.1857, 0.1857, 0.8305], ["O", "4c", 0.1994, 0.1994, 0.1618], ["O", "4c", 0.1997, 0.1997, 0.5096]], "relaxed_in": "r²SCAN", "starting_structure": "a calculated one from the Alexandria database"}, "ground_state": {"method": "r²SCAN", "program": "dft", "energy_above_hull_meV_per_atom": 53, "magnetic_order": "none"}, "notes_on_the_results": {"notes": ["The k-mesh may be coarse for the vibrations. It wasn't refined further, since a small error in their forces would change the static permittivity by under 4%.", "Of the 12.6 that the ions add to the mean permittivity, 2.54 comes from the vibration at 186 cm⁻¹ (kinetic energy 54% Ta, 35% Pt and 11% O), 2.48 from that at 412 cm⁻¹ (80% O and 16% Pt) and 1.45 from that at 227 cm⁻¹ (54% Ta and 38% Pt). The lowest vibration that adds 0.1 or more is at 80 cm⁻¹ (71% Ta, 12% Pt and 10% Sc), and adds 0.11. The polar vibrations' mean frequency, weighted by what each adds and taken over inverse squares, is 260 cm⁻¹.", "The lowest optical vibration's kinetic energy is 71% Ta, 12% Pt and 10% Sc, and the highest one's 99% O."]}, "run_times": {"this_property": ["r²SCAN DFPT Γ-point phonons, permittivity and Born charges with their ground state (18 atoms, 64 k-points, further k-points of its own for the field's response): 74 s on 16 vCPUs (Intel Xeon)."]}}